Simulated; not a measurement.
{"formula": "Hf2PdPt3", "space_group": "P4mm", "property": "Bader charges", "method": {"name": "r²SCAN, with Bader's analysis of the density", "program": "our DFT code", "known_error": "In our tests on over 100 crystals, our DFT code's and VASP's mean charges of an element differed by 0.01 e in the median, and by about 0.3 e at most, in perchlorates, where our DFT code's match a calculation with all the electrons."}, "notes": ["Sites are numbered by element in the order of the structure's list, and are given only where an element's atoms differ by 0.05 e or more.", "A Bader charge is not an oxidation state: in a salt it's usually smaller, and in an alloy it also counts how the atoms share the space.", "Our own script averages the atoms' charges, and gives any maximum of the density on a bond between two like atoms of a non-metal or metalloid to those atoms.", "Electrons between the atoms, as in an electride, count as an atom's unless the density has a maximum there.", "The values leave out spin–orbit coupling."], "structure": {"cell": {"a": 3.433, "c": 8.7}, "sites": [["Hf", "1a", 0, 0, 0], ["Hf", "1b", 0.5, 0.5, 0.4971], ["Pd", "1a", 0, 0, 0.6635], ["Pt", "1a", 0, 0, 0.3444], ["Pt", "1b", 0.5, 0.5, 0.159], ["Pt", "1b", 0.5, 0.5, 0.8372]], "relaxed_in": "r²SCAN", "starting_structure": "a calculated one from the Open Quantum Materials Database"}, "values": {"mean_charges_e": {"Hf": 1.91, "Pd": -0.66, "Pt": -1.05}, "charges_of_unlike_sites_e": {"Pt1": -1.07, "Pt2": -1.01, "Pt3": -1.08}, "mean_basin_volumes_Å3": {"Hf": 12.1, "Pd": 17.8, "Pt": 20.2}}, "ground_state": {"method": "r²SCAN", "program": "our DFT code", "energy_above_hull_meV_per_atom": 70, "magnetic_order": "none"}, "run_times": {"this_property": ["Our DFT code, r²SCAN single point with Bader charges (6 atoms, 784 k-points): 29 s on 4 vCPUs (AMD EPYC)."]}}